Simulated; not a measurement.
{"series": "The resistance of grain boundaries in WSi2 (C11b): symmetric tilt about [1-10]", "what_changes": "the tilt angle, which is 0° on (001). A member keeps its usual name, which may be another description of the same boundary.", "about": "These values are gathered from the members' own records, and the series may have further members that aren't given here. A pair of members is compared in the methods that have both. The methods disagree on it if two put it in opposite orders, each by more than any stated margin, and it's otherwise too close to tell if one is within that margin. Signs are counted likewise. A percentage is null where the mean size is within the margin. Agreement between methods doesn't show that they're right.", "quantities": [{"quantity": "the specific resistance at 300 K, in fΩ m²", "methods_and_checks": [{"for": ["(1 1 12)[1-10] symmetric tilt boundary, at 32°", "(1 1 10)[1-10] symmetric tilt boundary, at 38°", "(118)[1-10] symmetric tilt boundary, at 47°", "(116)[1-10] symmetric tilt boundary, at 60°", "(115)[1-10] symmetric tilt boundary, at 69°", "(114)[1-10] symmetric tilt boundary, at 81°", "(3 3 10)[1-10] symmetric tilt boundary, at 92°", "(113)[1-10] symmetric tilt boundary, at 98°", "(112)[1-10] symmetric tilt boundary, at 120°", "(111)[1-10] symmetric tilt boundary, at 148°", "(332)[1-10] symmetric tilt boundary, at 158°", "(221)[1-10] symmetric tilt boundary, at 163°"], "about": "Landauer transmission from plane-wave DFT, in r²SCAN, PBEsol, LAK (the meta-GGA of Lebeda, Aschebrock and Kümmel) and PBEsol+SOC (with spin–orbit coupling), across one flat, ordered boundary that r²SCAN relaxed from potentials' proposals. The resistance leaves out the perfect crystals' ballistic one. We found no usable measurement of the resistance of a boundary or fault in such a compound. On elemental metals' clean boundaries this method missed its lab check, as in earlier studies, since real polycrystals resisted up to several times as much."}, {"for": ["(338)[1-10] symmetric tilt boundary, at 105°"], "about": "Landauer transmission from plane-wave DFT, in r²SCAN, PBEsol and LAK (the meta-GGA of Lebeda, Aschebrock and Kümmel), across one flat, ordered boundary that r²SCAN relaxed from potentials' proposals. The resistance leaves out the perfect crystals' ballistic one. We found no usable measurement of the resistance of a boundary or fault in such a compound. On elemental metals' clean boundaries this method missed its lab check, as in earlier studies, since real polycrystals resisted up to several times as much."}, {"for": ["(334)[1-10] symmetric tilt boundary, at 138°"], "about": "Landauer transmission from plane-wave DFT, in r²SCAN, PBEsol and PBEsol+SOC (with spin–orbit coupling), across one flat, ordered boundary that r²SCAN relaxed from potentials' proposals. The resistance leaves out the perfect crystals' ballistic one. We found no usable measurement of the resistance of a boundary or fault in such a compound. On elemental metals' clean boundaries this method missed its lab check, as in earlier studies, since real polycrystals resisted up to several times as much."}], "members": [{"member": "(1 1 12)[1-10] symmetric tilt boundary, at 32°", "note": "In r²SCAN, PBEsol, LAK and PBEsol+SOC: a crystal has few channels. In the transmission's longer slab r²SCAN leaves a force of 0.19 eV/Å on a relaxed atom.", "r²SCAN": 13.1, "PBEsol": 12.0, "LAK": 13.6, "PBEsol+SOC": 11.5}, {"member": "(1 1 10)[1-10] symmetric tilt boundary, at 38°", "note": "In r²SCAN, PBEsol, LAK and PBEsol+SOC: a crystal has few channels. In the transmission's longer slab r²SCAN leaves a force of 0.18 eV/Å on a relaxed atom.", "r²SCAN": 8.83, "PBEsol": 7.75, "LAK": 9.44, "PBEsol+SOC": 7.64}, {"member": "(118)[1-10] symmetric tilt boundary, at 47°", "note": "In r²SCAN, PBEsol, LAK and PBEsol+SOC: a crystal has few channels. In PBEsol+SOC: the program didn't reach its target for the k-points. In the transmission's longer slab r²SCAN leaves a force of 0.19 eV/Å on a relaxed atom.", "r²SCAN": 10.5, "PBEsol": 9.64, "LAK": 12.0, "PBEsol+SOC": 9.88}, {"member": "(116)[1-10] symmetric tilt boundary, at 60°", "note": "In r²SCAN, PBEsol, LAK and PBEsol+SOC: a crystal has few channels. In the transmission's longer slab r²SCAN leaves a force of 0.23 eV/Å on a relaxed atom.", "r²SCAN": 3.44, "PBEsol": 3.65, "LAK": 3.39, "PBEsol+SOC": 3.89}, {"member": "(115)[1-10] symmetric tilt boundary, at 69°", "note": "In r²SCAN, PBEsol, LAK and PBEsol+SOC: a crystal has few channels. In the transmission's longer slab r²SCAN leaves a force of 0.21 eV/Å on a relaxed atom.", "r²SCAN": 7.06, "PBEsol": 7.46, "LAK": 6.81, "PBEsol+SOC": 8.33}, {"member": "(114)[1-10] symmetric tilt boundary, at 81°", "note": "In r²SCAN, PBEsol, LAK and PBEsol+SOC: a crystal has few channels. In the transmission's longer slab r²SCAN leaves a force of 0.20 eV/Å on a relaxed atom.", "r²SCAN": 7.04, "PBEsol": 6.12, "LAK": 7.64, "PBEsol+SOC": 6.21}, {"member": "(3 3 10)[1-10] symmetric tilt boundary, at 92°", "note": "In r²SCAN, PBEsol, LAK and PBEsol+SOC: a crystal has few channels. In the transmission's longer slab r²SCAN leaves a force of 0.24 eV/Å on a relaxed atom.", "r²SCAN": 9.75, "PBEsol": 9.29, "LAK": 9.88, "PBEsol+SOC": 8.85}, {"member": "(113)[1-10] symmetric tilt boundary, at 98°", "note": "In r²SCAN, PBEsol, LAK and PBEsol+SOC: a crystal has few channels. In the transmission's longer slab r²SCAN leaves a force of 0.22 eV/Å on a relaxed atom.", "r²SCAN": 23.3, "PBEsol": 20.6, "LAK": 24.6, "PBEsol+SOC": 18.4}, {"member": "(338)[1-10] symmetric tilt boundary, at 105°", "note": "Few or none of the search's random starts led straight to this form, so a lower one may well exist. In r²SCAN, PBEsol and LAK: a crystal has few channels. In the transmission's longer slab r²SCAN leaves a force of 0.21 eV/Å on a relaxed atom.", "r²SCAN": 20.2, "PBEsol": 18.6, "LAK": 20.6}, {"member": "(112)[1-10] symmetric tilt boundary, at 120°", "note": "In r²SCAN, PBEsol, LAK and PBEsol+SOC: a crystal has few channels. In the transmission's longer slab r²SCAN leaves a force of 0.16 eV/Å on a relaxed atom.", "r²SCAN": 10.6, "PBEsol": 10.1, "LAK": 10.8, "PBEsol+SOC": 10.2}, {"member": "(334)[1-10] symmetric tilt boundary, at 138°", "note": "In r²SCAN, PBEsol and PBEsol+SOC: a crystal has few channels. In the transmission's longer slab r²SCAN leaves a force of 0.10 eV/Å on a relaxed atom.", "r²SCAN": 15.7, "PBEsol": 14.7, "PBEsol+SOC": 15.3}, {"member": "(111)[1-10] symmetric tilt boundary, at 148°", "note": "In r²SCAN, PBEsol, LAK and PBEsol+SOC: a crystal has few channels. In PBEsol+SOC: the program didn't reach its target for the k-points.", "r²SCAN": 8.49, "PBEsol": 8.92, "LAK": 8.01, "PBEsol+SOC": 8.55}, {"member": "(332)[1-10] symmetric tilt boundary, at 158°", "note": "In r²SCAN, PBEsol, LAK and PBEsol+SOC: a crystal has few channels. ", "r²SCAN": 32.9, "PBEsol": 28.6, "LAK": 33.0, "PBEsol+SOC": 26.9}, {"member": "(221)[1-10] symmetric tilt boundary, at 163°", "note": "In r²SCAN, PBEsol, LAK and PBEsol+SOC: a crystal has few channels. ", "r²SCAN": 18.3, "PBEsol": 17.3, "LAK": 18.8, "PBEsol+SOC": 17.5}], "agreement": {"margin": 0.02, "all methods": {"on_each_member's_sign": {"agree": 14, "disagree": 0}, "on_each_pair's_order": {"agree": 87, "disagree": 4}}, "PBEsol against r²SCAN": {"on_each_member's_sign": {"agree": 14, "disagree": 0}, "on_each_pair's_order": {"agree": 89, "disagree": 1, "too_close_to_tell": 1}, "mean_difference": -1.03, "mean_absolute_difference_as_percent_of_the_mean_size": 8.8, "mean_absolute_difference_in_changes_between_members_as_percent_of_their_mean_size": 15.1}, "LAK against r²SCAN": {"on_each_member's_sign": {"agree": 13, "disagree": 0}, "on_each_pair's_order": {"agree": 76, "disagree": 1, "too_close_to_tell": 1}, "mean_difference": 0.389, "mean_absolute_difference_as_percent_of_the_mean_size": 3.8, "mean_absolute_difference_in_changes_between_members_as_percent_of_their_mean_size": 7.1}, "PBEsol+SOC against r²SCAN": {"on_each_member's_sign": {"agree": 13, "disagree": 0}, "on_each_pair's_order": {"agree": 75, "disagree": 2, "too_close_to_tell": 1}, "mean_difference": -1.22, "mean_absolute_difference_as_percent_of_the_mean_size": 11.5, "mean_absolute_difference_in_changes_between_members_as_percent_of_their_mean_size": 24.1}}}]}